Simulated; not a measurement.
{"formula": "CdZn4Te4Se", "space_group": "Imm2", "property": "point defect", "of": {"defect": "In on Cd's site"}, "method": {"name": "HSE06 supercell at one k-point, with the atoms held where r²SCAN+rVV10 left them after a search in PBEsol, and corrected for its size", "program": "VASP 6.6.1, with our DFT code for the band gap and the permittivities, and pydefect 0.10.1 for the correction"}, "notes": ["Charges from +1 to −1 were calculated, in a supercell of 50 atoms whose images lie 10.5 Å apart. There, at one mean-value k-point, away from Γ, VASP relaxed twelve defect structures with PBEsol, and then, with r²SCAN+rVV10, the best at each charge that the defect held. A relaxation stops, often at its first step in the second functional, once it is predicted to gain under 4 meV more in the first or 8 meV in the second, and that gain is counted. One that runs out of steps may have up to 50 meV left. The size correction (after Kumagai and Oba) uses a static permittivity of 10.3.", "Only the nearest neighbours are listed, so longer bonds may be left out.", "The remaining notes are on the crystal's structure and ground state.", "The gap in r²SCAN+rVV10 is typically 20 to 30% too narrow, by our tests.", "With spin–orbit coupling a gap in r²SCAN+rVV10 is usually too narrow, so it needn't be nearer the real one than the gap without."], "caution": "Some of these results are doubtful; see the notes after them.", "structure": {"cell": {"a": 4.304, "b": 21.417, "c": 6.097}, "sites": [["Cd", "2a", 0, 0, 0], ["Zn", "4d", 0, 0.2029, 0.0334], ["Zn", "4d", 0, 0.4032, 0.0313], ["Te", "4d", 0, 0.1029, 0.2845], ["Te", "4d", 0, 0.3027, 0.2844], ["Se", "2b", 0, 0.5, 0.2459]], "relaxed_in": "r²SCAN+rVV10", "starting_structure": "a calculated one, made by putting other elements into a structure from the Materials Project or the Crystallography Open Database and relaxing it with the learned potential PET-OMat"}, "values": {"host_band_gap_eV": 2.03, "stable_charges": null, "transition_levels": [{"charges": "+1/-1", "above_valence_band_eV": null, "below_conduction_band_eV": null}]}, "ground_state": {"method": "r²SCAN+rVV10", "program": "our DFT code", "energy_above_hull_meV_per_atom": 13, "magnetic_order": "none"}, "notes_on_the_results": {"notes": ["VASP then ran HSE06 on four of the defect's structures and on the perfect cell, with the atoms held. Those are the states that were stable in r²SCAN or might become so, and the hybrid hasn't tested any other charge. The valence-band top is the perfect cell's highest level, moved by r²SCAN's step from its k-point to the true top, and the gap of 2.0 eV is HSE06's by our DFT code. These values leave out spin–orbit coupling, which narrows the ground state's gap by 0.23 eV.", "As the Fermi level rises through the gap, the defect's charge seems to go from +1 to −1. (+1/−1) isn't settled: at a charge of 0, the study in r²SCAN, with self-interaction taken out, traps its electron, and the hybrid binds it less than that study does, and by under 0.6 eV if at all, on a structure from that study. Whatever that state's energy, the charges +1 and −1 cross 1.88 eV above the valence-band top and 0.15 eV below the conduction-band bottom, so the donor level is at least that deep. The charge of −1 may not be stable at all, since the state at a charge of 0 may lie lower.", "Counting from the valence-band top, the study from r²SCAN+rVV10's energies, in the same gap, has (+1/0) at 1.66 eV; (0/−1) unsettled at 1.89 eV. That study's energy at a charge of 0 isn't plain r²SCAN's, whose self-interaction tends to spread a carrier. The trapped electron's energy is taken from its orbital, as calculated in the same structure without that carrier. Not all of that study's levels are settled.", "At a charge of +1, it has 2 Se at 2.62 Å and 2 Te at 2.78 Å, where Cd had 2 Se at 2.65 Å and 2 Te at 2.81 Å. At a charge of −1, it has 2 Se at 2.82 Å, 1 Te at 2.97 Å and 3 Zn at 3.09 to 3.32 Å, where Cd had 2 Se at 2.65 Å and 2 Te at 2.81 Å (of which 1 Te is now 3.89 Å away), and lies 1.5 Å off the site.", "With self-interaction taken out, the study in r²SCAN traps an electron 0.37 eV from the conduction-band bottom, at a charge of 0. Methods can differ by half an eV or more on such a carrier, even on one structure.", "These further numbers aren't settled. A state at a charge of 0 isn't counted, since a carrier is bound less than in r²SCAN with its self-interaction taken out. If it is counted, then by HSE06's own states, at +1, 0 and −1, the metastable (+1/0) lies 0.15 eV below the conduction-band bottom."], "on_the_method": {"known_error": "Twenty donors' levels were 0.13 eV from measured ones on average, but the eight deeper than 0.1 eV were 0.3 off and the worst 1.2."}}, "run_times": {"this_property": ["Our DFT code, r²SCAN single point, 2 runs (10 atoms): 8 s (36 k-points) and 19 s (200 k-points) on 4 vCPUs (AMD EPYC 9R45).", "Our DFT code, r²SCAN single point with band energies, 2 runs (10 atoms, 36 k-points): 14 s (bands at 4 k-points) and 42 s (bands at 60 k-points) on 4 vCPUs (Intel Xeon).", "Our DFT code, HSE06 single point (10 atoms, 48 k-points): 87 s on 16 vCPUs (AMD EPYC).", "Our DFT code, r²SCAN single point with band energies (10 atoms, 100 k-points, bands at 4 k-points): 13 s on 4 vCPUs (AMD EPYC).", "Our DFT code, r²SCAN DFPT Γ-point phonons, permittivity and Born charges with their ground state (10 atoms, 64 k-points, 432-point k-mesh for the density and further k-points of its own for the field's response): 2.0 min on 16 vCPUs (AMD EPYC).", "pydefect, finite-size charge corrections, 19 runs: 2 to 4 s each on 4 vCPUs, summing to 46 s.", "Its runs, timed or not, include those on the perfect crystal, and the semilocal search for the defect's structures."]}}